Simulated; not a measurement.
{"formula": "PtO2", "space_group": "Cmce", "property": "relaxed structure and formation energy", "method": {"name": "r²SCAN+rVV10", "program": "our DFT code", "known_error": "On layered crystals in our tests, it missed measured formation enthalpies by 0.08 eV per atom and volumes by 1.9% on average. Its competing phases and elements may have used any of our builds. Put on one zero, their energies agreed within 0.13 meV per atom in nine of ten, but about one magnetic run in fifty ended in another state."}, "notes": ["A learned potential took the relaxation's first steps, and DFT finished it. No distortion of lower symmetry was looked for, except any that an order of spins or orbitals brings, so the crystal may be unstable against one.", "The values with spin–orbit coupling rest on a further run, with no atom moved. All the others leave it out. In our tests on six compounds, our DFT code and VASP differed by 0.01 eV per atom on average in the coupling's effect on the formation energy.", "The hull is built from a list of measured and predicted phases of these elements, in the same method. Most of those were relaxed by a learned potential and then loosely by DFT, which in a few left the potential's cell as it was.", "In our tests the cohesive energies of 22 transition metals missed by 0.4 eV per atom on average, and a compound carries its elements' errors in proportion.", "The formation energy is relative to fcc Pt and O₂ molecules.", "In our tests on compounds of Rh, Ir, Pd, Pt or Au with oxygen or a halogen, the gap in r²SCAN+rVV10 was typically 30 to 50% narrower than HSE06's, which may itself be too wide."], "caution": "Some of these results are doubtful; see the notes after them.", "structure": {"cell": {"a": 3.129, "b": 5.376, "c": 8.458}, "sites": [["Pt", "4a", 0, 0, 0], ["O", "8f", 0, 0.1656, 0.3895]], "relaxed_in": "r²SCAN+rVV10", "before_relaxation": {"source": "a calculated one from the Alexandria database", "space_group": "C2/c", "cell": {"a": 3.162, "b": 5.476, "c": 10.563, "beta": 91.88}, "sites": [["Pt", "4a", 0, 0, 0], ["O", "8f", 0.0098, 0.3333, 0.09]]}}, "values": {"formation_energy_eV_per_atom": -0.589, "energy_above_hull_meV_per_atom": 83, "cohesive_energy_eV_per_atom": 4.53, "band_gap_eV": 1.76, "gap_is_direct": false, "least_direct_gap_eV": 2.15, "density_g_per_cm3": 10.6, "volume_Å3_per_atom": 11.86, "magnetic_order": "none", "formation_energy_with_spin_orbit_eV_per_atom": -0.615, "band_gap_with_spin_orbit_eV": 1.78, "least_direct_gap_with_spin_orbit_eV": 2.12, "dimensions_of_bonding": 2, "is_polar": false, "nearest_neighbours_Å": {"Pt–O": 2.03}, "neighbours": {"Pt": "6 O at 2.03 Å [PtO₆ octahedron, angles 79 to 101°]", "O": "3 Pt at 2.03 Å"}, "shortest_distances_of_other_pairs_Å": {"Pt–Pt": 3.11}, "lowest_mixture_of_other_formulas": [{"formula": "Pt3O4", "space_group": "Pm-3n", "share_of_atoms": 0.778, "formation_energy_eV_per_atom": -0.594, "structure_is_from": "the Materials Project"}, {"formula": "O2", "space_group": "C2/m", "share_of_atoms": 0.222, "formation_energy_eV_per_atom": -0.068, "structure_is_from": "the Materials Project"}], "energy_above_that_mixture_meV_per_atom": -112}, "measured": ["Measured on PtO2 (P-3m1): band gap 1.3 eV (film, optical).", "Measured on PtO2 (P-3m1): band gap 1.8 eV (nanostructure, quoted from Jin et al.).", "Measured on PtO2 (P-3m1): density 10.2 g/cm³.", "Measured on PtO2 (phase not stated): density 10200 kg/m³ (298 K).", "Measured on PtO2 (phase not stated): formation enthalpy -134 kJ/mol, or -0.464 eV/atom (298 K).", "Measured on PtO2 (phase not stated): formation enthalpy -133.98 kJ/mol (298 K).", "Measured on PtO2 (phase not stated): formation enthalpy -133.3 kJ/mol, or -0.4605 eV/atom."], "notes_on_the_results": {"notes": ["The crystal's relaxation moved far from the starting structure.", "The crystal's relaxation began in space group C2/c with 6 atoms in the primitive cell, and ended within 0.03 Å of the higher symmetry of space group Cmce.", "Through its 6 O, Pt shares edges with 6 Pt.", "The strongest bonds, judged by their lengths, form layers, and the shortest contact between those is O–O at 2.83 Å.", "The crystal lies 83 meV per atom above another structure of this formula, a measured one (COD 1530633) in space group Pnnm. That structure has a formation energy of −0.671 eV per atom and 10.6 Å³ per atom, and is listed with 6 atoms in its primitive cell. On its own mesh of k-points, that structure's gap is 0.9 eV in r²SCAN+rVV10 (a full calculation, which looks between those k-points, may find it up to 1 eV narrower, or closed).", "No moments survive from a start with parallel spins.", "The band gap is indirect, from a point near k = (0, 0.21, 0.07) to a point near k = (0.35, 0.34, 0). The least direct gap lies at a point near k = (0, 0.52, 0). Here k is in the reciprocal axes of the conventional cell."]}, "run_times": {"relaxation_and_ground_state": ["The learned potential PET-MAD, first guess at the structure, which DFT may not use (6 atoms): 15 s on 4 vCPUs (AMD EPYC).", "Our DFT code, r²SCAN+rVV10 single point, 2 runs (6 atoms): 5 s (96 k-points) and 9 s (128 k-points, spin-polarised) on 4 vCPUs (AMD EPYC).", "Our DFT code, r²SCAN+rVV10 relaxation, 2 runs (6 atoms): 5 s (120 k-points, 2 steps) and 18 s (128 k-points, 9 steps) on 4 vCPUs (AMD EPYC).", "Our DFT code, r²SCAN+rVV10 relaxation (6 atoms, 576 k-points, 2 steps): 6 s on 16 vCPUs (AMD EPYC).", "Our DFT code, r²SCAN+rVV10 single point with band energies, 3 runs (6 atoms, 120 k-points): from 6 s (bands at 42 k-points) to 11 s (bands at 183 k-points) on 4 vCPUs, summing to 24 s.", "Our DFT code, r²SCAN+rVV10+SOC single point with band energies (6 atoms, 96 k-points, bands at 15 k-points): 8 s on 4 vCPUs (AMD EPYC).", "Together these used 7.2 vCPU-minutes."]}}